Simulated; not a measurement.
{"formula": "Zr2VPd4As4", "space_group": "Pm", "property": "electric field gradients and quadrupole couplings", "method": {"name": "r²SCAN", "program": "dft", "known_error": "In our tests on 74 crystals, none a known magnet or with a U, 83 quadrupole couplings lay typically 10% from the measured ones, but small ones can be far off, and in four salts with nearly degenerate d orbitals Fe's Mössbauer splittings were mostly 1.6 to 3 times too large."}, "notes": ["The gradients are for atoms at rest. Vzz is the tensor's principal value of largest size. A coupling is the size of eQVzz/h, for the isotope's tabulated quadrupole moment Q (Stone, IAEA, INDC(NDS)-0833, 2021). A site's number counts its element's sites in the structure's order.", "The gradients are those of the magnetic state, whose order, uneven filling of the orbitals or slight distortion can give a site a gradient or an asymmetry that the structure's symmetry forbids. Where it makes a site's atoms differ, the largest is given. An NQR line leaves out the hyperfine field of that order, which would split it.", "The remaining notes are on the crystal's structure and ground state.", "r²SCAN can give a metal moments that are too large, or that the real one lacks, and can choose the wrong order."], "caution": "Some of these results are doubtful; see the notes after them.", "values": {"sites": {"Zr1": {"Vzz_1e21_V_per_m2": -3.6, "asymmetry": 0.56, "isotope": "91Zr", "quadrupole_coupling_size_MHz": 15.3, "highest_NQR_line_MHz": 4.36}, "Zr2": {"Vzz_1e21_V_per_m2": 4.74, "asymmetry": 0.79, "isotope": "91Zr", "quadrupole_coupling_size_MHz": 20.2, "highest_NQR_line_MHz": 5.53}, "V": {"Vzz_1e21_V_per_m2": -0.88, "asymmetry": 0.53, "isotope": "51V", "quadrupole_coupling_size_MHz": 1.11, "highest_NQR_line_MHz": 0.231}, "Pd1": {"Vzz_1e21_V_per_m2": null}, "Pd2": {"Vzz_1e21_V_per_m2": null}, "Pd3": {"Vzz_1e21_V_per_m2": null}, "Pd4": {"Vzz_1e21_V_per_m2": null}, "As1": {"Vzz_1e21_V_per_m2": 13.4, "asymmetry": 0.71, "Vzz_axis": "at 50° to its shortest bond (to Pd)", "isotope": "75As", "quadrupole_coupling_size_MHz": 100, "highest_NQR_line_MHz": 54.3}, "As2": {"Vzz_1e21_V_per_m2": 2.3, "asymmetry": 0.59, "Vzz_axis": "at 38° to its shortest bond (to Pd)", "isotope": "75As", "quadrupole_coupling_size_MHz": 17.3, "highest_NQR_line_MHz": 9.12}, "As3": {"Vzz_1e21_V_per_m2": 3.38, "asymmetry": 0.26, "Vzz_axis": "at 14° to its shortest bond (to Pd)", "isotope": "75As", "quadrupole_coupling_size_MHz": 25.4, "highest_NQR_line_MHz": 12.8}, "As4": {"Vzz_1e21_V_per_m2": 10.3, "asymmetry": 0.5, "Vzz_axis": "towards a neighbouring Pd", "isotope": "75As", "quadrupole_coupling_size_MHz": 77.1, "highest_NQR_line_MHz": 40.1}}}, "structure": {"cell": {"a": 6.415, "b": 3.921, "c": 7.658, "beta": 90.62}, "sites": [["Zr", "1a", 0, 0, 0], ["Zr", "1b", 0.0835, 0.5, 0.3803], ["V", "1a", 0.5071, 0, 0.8659], ["Pd", "1a", 0.3974, 0, 0.2605], ["Pd", "1a", 0.9042, 0, 0.6314], ["Pd", "1b", 0.1845, 0.5, 0.7516], ["Pd", "1b", 0.6874, 0.5, 0.1248], ["As", "1a", 0.3221, 0, 0.5778], ["As", "1a", 0.7928, 0, 0.3165], ["As", "1b", 0.2954, 0.5, 0.062], ["As", "1b", 0.7543, 0.5, 0.8027]], "relaxed_in": "r²SCAN", "starting_structure": "a calculated one from the Open Quantum Materials Database"}, "ground_state": {"method": "r²SCAN", "program": "dft", "energy_above_hull_meV_per_atom": 29, "magnetic_order": "antiferromagnetic", "kind_of_order_is_decided_in_this_method": false}, "notes_on_the_results": {"notes": ["In 10²¹ V/m², Vzz comes out as −2.37 (asymmetry 0.42) at Pd1, −2.84 (asymmetry 0.35) at Pd2, +2.75 (asymmetry 0.42) at Pd3 and +1.3 (asymmetry 0.69) at Pd4. That isn't given as a value, since it's what is left of large parts that cancel, on which our codes have disagreed.", "By Löwdin's projections, As1's p orbital along the axis of Vzz holds 1.15 electrons, and the two across it 1.29 each on average; As3's p orbital along the axis of Vzz holds 1.28 electrons, and the two across it 1.30 each on average; As4's p orbital along the axis of Vzz holds 1.20 electrons, and the two across it 1.30 each on average. These counts move charge from anions to cations, so they compare only between sites with like neighbours, and to about 0.03 electron. In our tests an imbalance of under 0.2 electron followed the gradient poorly.", "At Zr1, Zr2 and V, a coarser mesh of k-points may change the gradient by up to a quarter, or by 0.04 × 10²¹ V/m² where it is small.", "The remaining notes are on the crystal's structure and ground state.", "The magnetic order is undecided, since the lowest states are too close to rank with confidence."]}, "run_times": {"this_property": ["r²SCAN single point with electric field gradients, 2 runs (22 atoms, spin-polarised): 1.9 min (224 k-points) and 3.5 min (462 k-points) on 16 vCPUs (AMD EPYC).", "r²SCAN single point (22 atoms, 224 k-points, spin-polarised): 3.1 min on 16 vCPUs (AMD EPYC).", "Together these used 2.3 vCPU-hours."]}}